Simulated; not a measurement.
{"formula": "CuPtO2", "space_group": "Pmna", "property": "band gap", "method": {"name": "HSE06, without phonons or spin–orbit coupling, but for the values that name the coupling", "program": "dft", "known_error": "In our tests on nine magnetic oxides of copper, HSE06's gap was always wider than the measured one, by 1.4 eV on average."}, "notes": ["Whether the gap is direct is judged in the zone of the magnetic cell, which is twice as large as the crystal's primitive cell and folds its bands.", "That is with the moments along c, and is only an estimate, since a magnet's band edges may be other states in the two methods.", "The remaining notes are on the crystal's structure and ground state.", "r²SCAN can choose the wrong magnetic order, or give one to a crystal that really has none."], "values": {"band_gap_eV": 2.48, "gap_type": "indirect", "least_direct_gap_eV": 2.85, "band_gap_with_spin_orbit_eV": 2.37, "sizes_of_the_largest_moments_within_atomic_spheres_μB": {"Cu": 0.72}}, "structure": {"cell": {"a": 5.236, "b": 4.231, "c": 4.254}, "sites": [["Cu", "2a", 0, 0, 0], ["Pt", "2c", 0.5, 0.5, 0], ["O", "4g", 0.25, 0.2363, 0.25]], "relaxed_in": "r²SCAN", "starting_structure": "a calculated one from the Materials Project"}, "ground_state": {"method": "r²SCAN", "program": "dft", "energy_above_hull_meV_per_atom": 0, "band_gap_eV": 0.75, "band_gap_with_spin_orbit_eV": 0.64, "magnetic_order": "antiferromagnetic"}, "notes_on_the_results": {"notes": ["The gap with spin–orbit coupling is HSE06's, less the 0.11 eV that the coupling takes from the gap in r²SCAN on this structure."]}, "run_times": {"this_property": ["HSE06 single point with band energies (16 atoms, 54 k-points, bands at 11 k-points, spin-polarised): 62 s on 16 vCPUs (AMD EPYC)."]}}